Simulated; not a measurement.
{"formula": "SrGaTeO6", "space_group": "P-31c", "property": "magnetic ground state among collinear orders", "method": {"name": "r²SCAN", "program": "dft", "known_error": "On oxides and halides that come out as metals without a U in our tests, it told rightly whether a magnet has a net moment or is an antiferromagnet in 25 of 44, and gave moments to 32 of 38 that have no magnetic order. Its competing phases and elements may have used any of our builds. Put on one zero, their energies agreed within 0.13 meV per atom in nine of ten, but about one magnetic run in fifty ended in another state."}, "notes": ["The moments are spins alone, and a site's is that within a sphere whose radius is about 0.4 of its atom's shortest bond.", "The values with spin–orbit coupling rest on a further run, with no atom moved and the spins started along c. All the others leave it out.", "Without a U, r²SCAN can turn an insulating oxide or halide with moments into a metal.", "r²SCAN can give a metal moments that are too large, or that the real one lacks, and can choose the wrong order."], "caution": "Some of these results are doubtful; see the notes after them.", "structure": {"cell": {"a": 5.184, "c": 10.719}, "sites": [["Sr", "2b", 0, 0, 0], ["Ga", "2c", "1/3", "2/3", 0.25], ["Te", "2d", "2/3", "1/3", 0.25], ["O", "12i", 0.0084, 0.3827, 0.649]], "relaxed_in": "r²SCAN", "starting_structure": "a calculated one from the Alexandria database"}, "values": {"magnetic_order": "ferromagnetic", "kind_of_order_is_decided_in_this_method": false, "net_moment_μB_per_formula_unit": 1.0, "magnetisation_T": 0.093, "site_moments_μB": {"O": 0.16}, "spin_polarisation_at_fermi_level_percent": -100, "whole_band_gap_of_the_insulating_spin_eV": 4.35, "with_spin_orbit": {"sizes_of_spin_moments_μB": {"O": 0.16}, "net_spin_moment_μB_per_formula_unit": 1.0}, "without_it_on_the_same_k_points": {"sizes_of_spin_moments_μB": {"O": 0.16}, "net_spin_moment_μB_per_formula_unit": 1.0}, "list_of_orders": [{"order": "parallel spins", "energy_meV_per_magnetic_atom": 0}, {"order": "no moments", "energy_meV_per_magnetic_atom": 16.1}]}, "ground_state": {"method": "r²SCAN", "program": "dft", "energy_above_hull_meV_per_atom": 122}, "notes_on_the_results": {"notes": ["A rougher run with slight opposed spins ended close enough in energy to parallel spins that those may not be the lowest, so the kind of order isn't decided.", "By their coarse meshes of k-points, the list's energies can be several meV off.", "The polarisation is averaged over about 0.1 eV, and is negative since it favours the minority spin.", "This is the lowest state found from eight collinear starts. The list's distances and energies, per O, are from rougher runs with fewer k-points, on the structure relaxed from parallel spins. With the full k-points, and relaxed only where that promised a gain, the best other state lies 16.0 meV per O higher. One rougher run, whose opposed spins are slight within the atomic spheres, ended 5.1 meV per O above parallel spins, and isn't counted among the other states. So parallel spins may lead by less or not at all.", "It is a half-metal, with its gap in the majority spin."]}}